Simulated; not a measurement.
{"formula": "YMn4Al8", "space_group": "I4/mmm", "property": "surface energy and work function", "of": {"face": "(1 0 1)", "terminations": ["half a plane of Al, with Al at 0.28 Å and Mn2Al2 at 0.98 Å beneath it as cut", "half a plane of Al, with YMn2Al2 at 1.23 Å beneath it as cut"]}, "method": {"name": "r²SCAN on a slab", "program": "dft", "known_error": "In our r²SCAN tests on four faces of Fe and Ni, work functions were 0.25 to 1.0 eV too low, and Fe's mean surface energy matched measurement; other magnets' are untested."}, "notes": ["The slab was started in the crystal's magnetic order, and no other was tried at the face.", "The surface stress is rough: in our test on one face of a metal, it went from 0.8 to 1.9 N/m with the mesh and the thickness.", "The moments are sizes, for each element's outermost atoms, however deep those lie. Each is within a sphere whose radius is about 0.4 of its atom's shortest bond, so a change in that bond at the face changes the value by that alone.", "The cut leaves half of one plane on each side, and a face that ends in a whole plane can have very different values.", "The cut breaks 22.0 Al–Al (2.76 to 3.23 Å), 17.6 Mn–Al (2.57 to 2.69 Å), 11.0 Y–Al (3.04 to 3.22 Å), 4.4 Mn–Mn (2.54 Å) and 4.4 Y–Mn (3.39 Å) bonds per nm², for the two new faces together.", "The slab's two sides differ, so its energy and stress are their means, and any pair of numbers is in the order of the terminations.", "The slab is bare and stoichiometric. A learned potential (PET-OMat) chose its cut and starting positions, from which r²SCAN relaxed it, with its middle held. A reconstruction may have been missed, and no other thickness was tried.", "The remaining notes are on the crystal's structure and ground state.", "A non-collinear magnetic order, of which none was calculated, may be lower.", "r²SCAN can give a metal moments that are too large, or that the real one lacks, and can choose the wrong order."], "caution": "The crystal's structure or ground state is in some doubt; see the notes after the results.", "values": {"mean_surface_energy_J_per_m2": 1.62, "work_function_eV": [4.3, 3.96], "mean_tensile_surface_stress_averaged_over_directions_N_per_m": 0.2, "outer_atoms_move_out_from_slab_middle_A": [{"Al": -0.09}, {"Al": -0.02}], "moment_within_spheres_of_topmost_atoms_μB": [{"Mn": {"least": 3.17, "greatest": 3.59}}, {"Mn": {"least": 3.61, "greatest": 3.96}}], "their_moment_within_spheres_in_the_crystal_μB": [{"Mn": 2.74}, {"Mn": 2.74}]}, "structure": {"cell": {"a": 8.892, "c": 5.088}, "sites": [["Y", "2a", 0, 0, 0], ["Mn", "8f", 0.25, 0.25, 0.25], ["Al", "8i", 0.3421, 0, 0], ["Al", "8j", 0.2786, 0.5, 0]], "relaxed_in": "r²SCAN", "starting_structure": "a calculated one from the Materials Project", "slab": {"atoms": 78, "thickness_A": 13.2, "surface_cell": {"a": 8.89, "b": 10.25, "gamma": 90.0}}}, "ground_state": {"method": "r²SCAN", "program": "dft", "energy_above_hull_meV_per_atom": 0, "magnetic_order": "antiferromagnetic"}, "notes_on_the_results": {"notes": ["Another cut of this face gives 1.64 J/m², as the mean of its two sides.", "The remaining notes are on the crystal's structure and ground state.", "Against the structure on which the magnetic orders were first compared, the lowest one's relaxation strains the crystal by up to 2.3% and shifts atoms by up to 0.04 Å."]}, "run_times": {"this_property": ["The learned potential PET-OMat, first guess at the structure, which DFT may not use (26 atoms): 13 s on 4 vCPUs (AMD EPYC).", "The learned potential PET-OMat, screening and relaxations of candidate slabs, 4 runs: from 44 s (at most 96 atoms, 1 face) to 2.5 min (at most 191 atoms, 6 faces) on 16 vCPUs (Intel Xeon), summing to 5.4 min.", "r²SCAN relaxation in a fixed cell, 6 runs (spin-polarised, cell with vacuum): from 1.8 min (52 atoms, 24 k-points, 5 steps) to 6.8 min (78 atoms, 20 k-points, 5 steps) on 16 vCPUs (AMD EPYC), summing to 21 min.", "r²SCAN single point, 9 runs (spin-polarised): from 64 s (26 atoms, 616 k-points) to 7.8 min (78 atoms, 42 k-points, cell with vacuum) on 16 vCPUs (AMD EPYC), summing to 25 min.", "Together these used 14 vCPU-hours.", "These runs were for 6 cuts of its faces together."]}}